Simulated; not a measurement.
{"formula": "CsSCN", "space_group": "Pnma", "property": "sound speeds, the Debye temperature, and rough estimates of the thermal conductivity", "method": {"name": "Christoffel's equation for sound, starting from the crystal as relaxed in PBE+D3", "program": "dft", "run_in": "PBE+D3", "by_quantity": ["Debye temperature, longitudinal speed of sound, transverse speed of sound: PBE+D3, from the elastic constants"], "in_general": "The elastic constants, from strained cells in the ground state's own method, give the speeds and the Debye temperature. Cahill's model gives the conductivity of a glass, and Slack's formula a rough one for the crystal, with no scattering calculated and the anharmonicity guessed from Poisson's ratio. In our test on 51 measured crystals, with r²SCAN's elastic constants, Slack's was typically off by a factor of 2.6, either way. The ground state's own program gives the stresses. Our own scripts fit the elastic constants to them, and apply the published formulas."}, "caution": "Some of these results are doubtful; see the notes after them.", "structure": {"cell": {"a": 8.045, "b": 6.327, "c": 8.348}, "sites": [["Cs", "4c", 0.1756, 0.25, 0.1061], ["C", "4c", 0.1719, 0.25, 0.559], ["N", "4c", 0.2864, 0.25, 0.469], ["S", "4c", 0.0173, 0.25, 0.6866]], "relaxed_in": "PBE+D3", "starting_structure": "a calculated one from the Materials Project"}, "values": {"longitudinal_sound_speed_of_a_polycrystal_in_km/s": 2.47, "shear_sound_speed_of_a_polycrystal_in_km/s": 1.18, "Debye_mean_of_the_sound_speeds_in_km/s": 1.27, "highest_sound_speed_in_any_direction_in_km/s": 3.04, "lowest_sound_speed_in_any_direction_in_km/s": 0.68, "acoustic_impedance_of_a_polycrystal_in_MRayl": 7.4, "Debye_temperature_from_the_elastic_constants_in_K": 126, "least_lattice_thermal_conductivity_at_300_K_by_Cahill's_model_in_W/(m_K)": 0.3, "lattice_thermal_conductivity_at_300_K_by_Slack's_formula_in_W/(m_K)": 0.1}, "notes_on_the_results": {"notes": ["Sound, from the elastic constants by the DFT code's PBE+D3: in a polycrystal 2.47 km/s lengthwise and 1.18 in shear, from a bulk modulus of 12.7 GPa, a shear modulus of 4.1 GPa and a density of 2.99 g/cm³. Its acoustic impedance is 7.4 MRayl.", "The three waves' speeds in km/s are 2.51, 1.66 and 0.97 along a; 2.62, 0.97 and 0.68 along b; 2.97, 1.66 and 0.68 along c. Over all directions they range from 0.68 to 3.04.", "Debye temperature: 126 K, from a mean speed of 1.27 km/s, which is over the single crystal's directions and weights the slowest waves most.", "Cahill's model gives 0.30 W/(m K) at 300 K for the conductivity that its lattice would have as a glass, which is roughly the least that it could have.", "Slack's formula gives 0.097 W/(m K) at 300 K, for 16 atoms in the primitive cell and a Grüneisen parameter of 2.16, which is only guessed from Poisson's ratio, 0.35. No scattering of phonons was calculated. That is under the value for a glass, so one of the two estimates has failed here."]}, "run_times": {"this_calculation": ["PBE+D3 relaxation in a fixed cell for the elastic constants, 6 runs (16 atoms, 48 k-points): from 8 s to 13 s (both of those: 4 steps) on 16 vCPUs, summing to 60 s.", "PBE+D3 relaxation in a fixed cell for the elastic constants (16 atoms, 48 k-points, 2 steps): 13 s on 4 vCPUs (Intel Xeon).", "Together these used 17 vCPU-minutes."]}}